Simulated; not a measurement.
{"formula": "CaMoO4", "space_group": "I4_1/a", "property": "surface energy and band edges", "of": {"face": "(1 0 1)", "termination": "CaO, with O at 0.40 Å beneath it as cut"}, "method": {"name": "r²SCAN on a slab, with HSE06 for the band edges that are marked so", "program": "dft", "known_error": "In our tests on ten faces, ionisation energies were on average 0.4 eV off in HSE06 and 0.8 in r²SCAN, and up to 1.1 and 1.7 too low (MgO), and seven faces' affinities 0.3 and 0.4 eV off on average, and up to 0.9 and 1.2; the surface energy is untested."}, "notes": ["The cut breaks 18.3 Ca–O (2.44 to 2.46 Å) bonds per nm², for the two new faces together.", "The slab is bare and stoichiometric. A learned potential (PET-OMat) chose its cut and starting positions, from which r²SCAN relaxed it, with its middle held. A reconstruction may have been missed.", "The remaining notes are on the crystal's structure and ground state.", "In a wide-gap oxide of Ti, V, Nb, Ta, Mo or W, the gap in r²SCAN is typically 0 to 15% below the measured edge of absorption, by our tests."], "caution": "The crystal's structure or ground state is in some doubt; see the notes after the results.", "values": {"surface_energy_J_per_m2": 0.68, "ionisation_energy_eV": 6.36, "electron_affinity_eV": 2.56, "ionisation_energy_hse06_eV": 7.11, "electron_affinity_hse06_eV": 2.22, "gap_at_face_eV": 3.8, "tensile_surface_stress_averaged_over_directions_N_per_m": -0.1, "outer_atoms_move_out_from_slab_middle_A": {"O": 0.17, "Ca": -0.31}}, "structure": {"origin_choice": 2, "cell": {"a": 5.226, "c": 11.383}, "sites": [["Ca", "4a", 0, 0.25, 0.125], ["Mo", "4b", 0, 0.25, 0.625], ["O", "16f", 0.1506, 0.0075, 0.7097]], "relaxed_in": "r²SCAN", "starting_structure": "a measured one from the Crystallography Open Database", "slab": {"atoms": 60, "thickness_A": 23.7, "surface_cell": {"a": 5.23, "b": 6.79, "gamma": 112.6}}}, "ground_state": {"method": "r²SCAN", "program": "dft", "energy_above_hull_meV_per_atom": 0, "magnetic_order": "none"}, "notes_on_the_results": {"notes": ["Another cut of this face gives 0.8 J/m².", "The remaining notes are on the crystal's structure and ground state.", "Learned potentials relaxed some other structures of this formula and put them higher, and DFT didn't calculate them, so one may still be lower."]}, "run_times": {"this_property": ["The learned potential PET-OMat, first guess at the structure, which DFT may not use (12 atoms): 11 s on 4 vCPUs (Intel Xeon).", "The learned potential PET-OMat, screening and relaxations of candidate slabs, 3 runs (at most 128 atoms): from 94 s (1 face) to 7.5 min (12 faces) on 16 vCPUs (Intel Xeon), summing to 11 min.", "r²SCAN relaxation in a fixed cell, 8 runs (cell with vacuum): from 40 s (24 atoms, 16 k-points, 4 steps) to 3.5 min (72 atoms, 9 k-points, 4 steps) on 16 vCPUs, summing to 14 min.", "r²SCAN single point, 7 runs: from 6 s (12 atoms, 72 k-points) to 27 s (24 atoms, 16 k-points, cell with vacuum) on 4 vCPUs, summing to 1.7 min.", "r²SCAN single point, 8 runs (cell with vacuum): from 13 s (36 atoms, 12 k-points) to 57 s (72 atoms, 9 k-points) on 16 vCPUs (AMD EPYC), summing to 4.5 min.", "r²SCAN single point with band energies, 4 runs (cell with vacuum): from 19 s (36 atoms, 16 k-points, bands at 38 k-points) to 2.7 min (72 atoms, 9 k-points, bands at 20 k-points) on 16 vCPUs (AMD EPYC), summing to 6.4 min.", "r²SCAN single point with band energies, 2 runs (12 atoms, bands at 1 k-point): 4 s (32 k-points) and 5 s (4×4×4 k-mesh) on 4 vCPUs.", "HSE06 single point, 5 runs: from 10 s (12 atoms, 32 k-points) to 13 min (48 atoms, 4 k-points, cell with vacuum) on 16 vCPUs, summing to 23 min.", "Together these used 16 vCPU-hours.", "These runs were for 4 cuts of its faces together."]}}